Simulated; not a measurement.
{"formula": "CsKCu2I4", "space_group": "I222", "property": "Bader charges", "method": {"name": "r²SCAN+rVV10, with Bader's analysis of the density", "program": "our DFT code", "known_error": "In our tests on over 100 crystals, our DFT code's and VASP's mean charges of an element differed by 0.01 e in the median, and by about 0.3 e at most, in perchlorates, where our DFT code's match a calculation with all the electrons."}, "notes": ["A Bader charge is not an oxidation state: in a salt it's usually smaller, and in an alloy it also counts how the atoms share the space.", "Our own script averages the atoms' charges, and gives any maximum of the density on a bond between two like atoms of a non-metal or metalloid to those atoms.", "The values leave out spin–orbit coupling.", "The remaining notes are on the crystal's structure and ground state.", "r²SCAN binds monovalent Cu in halides too weakly against divalent Cu and the metal, by 0.3 to 0.5 eV for each Cu atom in our tests against measurement. So it makes the real CuCl, CuBr and CuI unstable, and halides with less Cu too stable.", "r²SCAN+rVV10 puts Cu's and Ag's filled d levels too high, so such a compound's gap is typically 1 to 2 eV too narrow, and can close."], "structure": {"cell": {"a": 8.345, "b": 8.802, "c": 8.72}, "sites": [["Cs", "2a", 0, 0, 0], ["K", "2c", 0, 0, 0.5], ["Cu", "4j", 0, 0.5, 0.1453], ["I", "8k", 0.2061, 0.3149, 0.7913]], "relaxed_in": "r²SCAN+rVV10", "starting_structure": "a calculated one from the Alexandria database"}, "values": {"mean_charges_e": {"Cs": 0.8, "K": 0.84, "Cu": 0.3, "I": -0.56}, "mean_basin_volumes_Å3": {"Cs": 37.8, "K": 23.9, "Cu": 20.1, "I": 51.4}}, "ground_state": {"method": "r²SCAN+rVV10", "program": "our DFT code", "energy_above_hull_meV_per_atom": 95, "magnetic_order": "none"}, "notes_on_the_results": {"notes": ["The basins leave out 4% of the cell, where the density is under 0.001 electrons per bohr³."]}, "run_times": {"this_property": ["Our DFT code, r²SCAN+rVV10 single point with Bader charges (8 atoms, 108 k-points): 61 s on 4 vCPUs (Intel Xeon)."]}}